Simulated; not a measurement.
{"formula": "Mn2TiS4", "space_group": "C2/m", "property": "magnetocrystalline anisotropy and orbital moments", "method": {"name": "r²SCAN with spin–orbit coupling, in the projected form, by second variation", "program": "dft", "known_error": "On insulators with first-row d³ or high-spin d⁵ ions in our tests, it missed the measured anisotropy by up to 0.35 meV per magnetic atom. On eight of those in the DFT code, second variation missed by up to 0.13 meV, which was half of that crystal's measured value, and gave the wrong sign for one with a tiny anisotropy. r²SCAN has no unique form for spins that can tilt. On 60 random magnets with small cells, in the DFT code but with older PAW data and coarser k-meshes, the spin–orbit part in its multicollinear form, which we trust less, differed from the projected form's by a median of 21%, and had the other sign for 6. In the projected form, second variation came within 10% of self-consistent runs for 56 of the 58 of those that had both."}, "notes": ["In the calculated order, spins are opposed in all of the Mn–Mn pairs at 3.29 Å and in none at 3.55 Å. The real crystal's pattern can be another.", "The anisotropy is for 0 K, and includes the dipolar energy. We haven't tested the orbital moments against measurements.", "The remaining notes are on the crystal's structure and ground state.", "r²SCAN can choose the wrong magnetic order, or give one to a crystal that really has none."], "caution": "Some of these results are doubtful; see the notes after them.", "structure": {"cell": {"a": 12.641, "b": 3.553, "c": 6.261, "beta": 116.52}, "sites": [["Mn", "4i", 0.2742, 0, 0.3056], ["Ti", "2a", 0, 0, 0], ["S", "4i", 0.1132, 0, 0.4263], ["S", "4i", 0.3694, 0, 0.0261]], "relaxed_in": "r²SCAN", "starting_structure": "a calculated one from the Open Quantum Materials Database"}, "values": {"anisotropy_constant_MJ_per_m3": 0.11, "anisotropy_energy_meV_per_magnetic_atom": 0.042, "easy_axis": "b", "hard_axis": "[−0.55 0 1]", "direction_is_clear_of_the_known_error": false, "orbital_moments_μB": {"spins along b": {"Mn": 0.005}, "spins along [0.48 0 1]": {"Mn": 0.005}}}, "ground_state": {"method": "r²SCAN", "program": "dft", "energy_above_hull_meV_per_atom": 64, "magnetic_order": "antiferromagnetic"}, "notes_on_the_results": {"notes": ["Spin–orbit coupling is added to the collinear state by second variation. In r²SCAN the spin moments within atomic spheres are Mn ±4.07 μB. Without spin–orbit coupling, and on a rough k-mesh, the gap is about 0.2 eV.", "The easiest direction comes out as b. Spins along [0.48 0 1] cost 0.042 meV per magnetic atom more, and along [−0.55 0 1], the hardest, 0.108. The barrier between the first two is K = 0.106 MJ/m³, to within about 0.039 from the k-points and their smearing. K is less than semilocal functionals usually miss by in an insulator, so which direction is easier isn't settled.", "In meV per magnetic atom, the energy along [0.48 0 1] less that along b is made of −0.006 from spin–orbit coupling in second variation and +0.048 from the dipolar fields between the atoms (without a sample's shape). Half the change in each element's spin–orbit energy is Mn +0.004, Ti −0.008, S −0.002. That splits what two elements cause together equally between them, and would add up to the first part if second order were exact.", "Orbital moments are means over a site's atoms, projected on orthogonalised (Löwdin) atomic orbitals, in second variation, and positive where parallel to the atom's spin.", "The dipolar part is summed over the spin density of the run without spin–orbit coupling. It leaves out each atom's field on itself, taking an atom to be all the points that lie nearest to it.", "In its projected form, r²SCAN sees the spin density only along the direction that is being tested, so a tilt of the spins away from that direction has no exchange field.", "The finest k-mesh has 1,080 points, with a smearing of 0.05 eV. The directions are compared by their free energies at that smearing. The PAW data and the cutoff, of 528 eV, are the defaults of the DFT code.", "The remaining notes are on the crystal's structure and ground state.", "Calculated moments can open a gap as narrow as this crystal's in one that is really a metal, as r²SCAN's do in TaSe₂, though a real gap may also be wider."]}, "run_times": {"this_property": ["r²SCAN single point (7 atoms, 135 k-points, spin-polarised): 17 s on 4 vCPUs (Intel Xeon).", "NumPy and SciPy, dipolar sum over the spin density: 3 s on 4 vCPUs (Intel Xeon).", "r²SCAN single point with force-theorem magnetic anisotropy, continued from the converged state (7 atoms, 135 k-points, 1,080-point k-mesh for the non-self-consistent bands, spin-polarised): 2.4 min on 4 vCPUs (Intel Xeon).", "Together these used 11 vCPU-minutes."]}}